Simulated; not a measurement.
{"formula": "SrMn6O12", "space_group": "C2/m", "property": "refractive index and optical absorption", "method": {"name": "r²SCAN+U by independent particles, moved to HSE06's gap, without excitons, local fields, phonons or spin–orbit coupling", "program": "dft", "known_error": "We have no test on magnets, and in our tests on 54 other crystals with direct gaps over 1.2 eV, it missed the refractive index measured below the gap by 3% on average."}, "notes": ["HSE06 can hold up moments and open a false gap in a compound that is really a metal, as many with one d electron or a mixed valence are.", "The onsets share the error of HSE06's gap. In our tests on 44 magnetic insulators of 3d metals, HSE06 missed the measured gap, mostly an edge of absorption, by 0.7 eV on average, and was usually too wide.", "The remaining notes are on the crystal's structure and ground state.", "In our tests on oxides, the gap in r²SCAN with a U missed measured ones by 0.5 eV on average, and was about as often too wide as too narrow.", "r²SCAN+U can choose the wrong magnetic order, or give one to a crystal that really has none."], "caution": "Some of these results are doubtful; see the notes after them.", "structure": {"cell": {"a": 13.386, "b": 8.633, "c": 9.561, "beta": 131.48}, "sites": [["Sr", "4g", 0, 0.2265, 0], ["Mn", "4i", 0.1621, 0, 0.8174], ["Mn", "4i", 0.361, 0, 0.5396], ["Mn", "8j", 0.1447, 0.1665, 0.4733], ["Mn", "8j", 0.1629, 0.3324, 0.8158], ["O", "4i", 0.1378, 0, 0.5956], ["O", "4i", 0.1679, 0, 0.3608], ["O", "4i", 0.1968, 0, 0.0487], ["O", "4i", 0.4549, 0, 0.2577], ["O", "8j", 0.0385, 0.1634, 0.7354], ["O", "8j", 0.1363, 0.3361, 0.5848], ["O", "8j", 0.1625, 0.3265, 0.3499], ["O", "8j", 0.2138, 0.3344, 0.082]], "relaxed_in": "r²SCAN+U (U = 1.7 eV on Mn)", "starting_structure": "a guess, made by putting other elements into another crystal's structure, and relaxing or resizing it with learned potentials"}, "values": {"refractive_index_at_long_wavelengths": 2.59, "electronic_permittivity": 6.7, "refractive_index_at_589_nm": 3.11, "refractive_index_at_589_nm_by_polarisation": {"at 54° from a": 2.58, "along b": 3.32, "at 13° from c": 3.36}, "birefringence_at_long_wavelengths": 0.236, "birefringence_at_589_nm": 0.772, "abbe_number": null, "onset_of_direct_absorption_at_1_per_μm_eV": 1.72, "onset_above_band_gap_eV": 0.18, "onset_of_direct_absorption_at_10_per_μm_eV": 1.89, "direct_absorption_at_589_nm_per_μm": 7.1, "efficiency_of_an_ideal_solar_cell_0.5_μm_thick_by_direct_absorption_percent": 23.9}, "ground_state": {"method": "r²SCAN+U", "program": "dft", "energy_above_hull_meV_per_atom": 0, "magnetic_order": "antiferromagnetic"}, "notes_on_the_results": {"notes": ["Every transition is moved up by 1.09 eV, which makes the least direct gap 1.72 eV, as in HSE06. The band gap in HSE06 is 1.54 eV, and without phonons nothing is absorbed between the two. The calculated cell, of 76 atoms, is nearly 6 copies of a smaller one, whose bands it folds together, so the least direct gap here may be an indirect gap of that smaller cell.", "The transition across r²SCAN+U's least direct gap is weak: its Kane energy 2|p|²/m is 0.01 eV, as a mean over polarisations. The first transition at that point whose mean Kane energy is 1 eV or more lies 2.70 eV higher.", "Some polarisation reaches 1 per μm at 1.72 eV, and at 1.87 eV all of them do, a spread of 0.14 eV. The first polarisation lies at 21° from c and the last at 19° from a, 47° apart. In between, the strongest absorption falls back to 1.1 per μm, at 1.81 eV.", "Up to 9 eV, the mean ε₂, smoothed by 0.1 eV, has peaks of 5.1 at 2.5 eV and 8.0 at 5.2 eV.", "Light of 589 nm lies above the direct gap, so the index there is the real part of a complex one, which we haven't tested and which can change fast with the wavelength. The mean index doesn't rise from 656 nm to 486, where it is 3.34 and 2.67, so it has no Abbe number.", "Sunlight (AM1.5G) offers 27.5 mA/cm² above the band gap of 1.54 eV, of which a film 500 nm thick on a mirror, with no reflection at its front, absorbs 20.9 by direct transitions. With only the radiative loss of a perfect absorber with that gap, a film's efficiency would be 23.9%. That is as uncertain as the absorption near the edge.", "The shift exceeds the gap that it corrects, so the strength of the absorption near the edge is uncertain. Where that absorption is strong, the index is uncertain too, even at long wavelengths. In a magnet one shift for all transitions is crude, and those within an ion's own shell, which colour many such crystals, are missing."]}, "run_times": {"this_property": ["HSE06 single point with band energies (76 atoms, 9 k-points, bands at 3 k-points, spin-polarised): 2.3 min on 32 vCPUs (AMD EPYC).", "r²SCAN+U single point with independent-particle optics (76 atoms, 50 k-points, 677 bands, k·p interpolation between the k-points, spin-polarised): 14 min on 16 vCPUs (AMD EPYC).", "r²SCAN+U single point with independent-particle optics (76 atoms, 50 k-points, 1 k-point for the optics, 232 empty bands, spin-polarised): 7.9 min on 16 vCPUs (AMD EPYC).", "Together these used 7.2 vCPU-hours."]}}